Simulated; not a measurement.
{"formula": "Mg4PdPt3", "space_group": "R-3m", "property": "optical response and colour of a metal", "method": {"name": "r²SCAN", "program": "dft", "known_error": "In our tests on 21 metals, its reflectance near 633 nm missed the measured one by 4 percentage points in the median, but by 19 to 28 in copper, TiN and AuAl₂, and in an earlier test by 38 in VN."}, "notes": ["The spectrum is that of independent particles, without local fields or spin–orbit coupling. The free electrons' damping isn't calculated, but taken as 0.1 eV. The transitions between bands are smeared by 0.1 eV, and their lifetimes, which would smooth peaks and dips, are left out.", "A reflectance is a flat surface's at normal incidence, and the colour is that of its mirror reflection in daylight. They and ε are means over polarisations. The film is free-standing and has that mean ε, and the sunlight is AM1.5G. The sphere is far smaller than the wavelength, and a value for a range is a mean over photon energy.", "The lowest plasmon is taken as the first energy at which ε₁ rises through zero with an ε₂ under 2, or under 5 if that zero is sharp. The strongest peak of energy loss can lie far higher. Over 8 eV ε₁ often grazes zero, so the plasmon can be many eV wide, and another zero could have counted. Its energy hasn't been tested against measurement."], "structure": {"cell": {"a": 4.442, "c": 21.745}, "sites": [["Mg", "6c", 0, 0, 0.1251], ["Mg", "6c", 0, 0, 0.3751], ["Pd", "3a", 0, 0, 0], ["Pt", "3b", 0, 0, 0.5], ["Pt", "6c", 0, 0, 0.2501]], "relaxed_in": "r²SCAN", "starting_structure": "a calculated one from the Alexandria database"}, "values": {"unscreened_plasma_energy_of_free_electrons_eV": 6.38, "least_unscreened_plasma_energy_over_polarisations_eV": 6.22, "polarisation_of_plasmon_and_onset": "none, as they are those of the mean ε", "lowest_plasmon_eV": 15.36, "interband_onset_eV": null, "reflectance_percent": {"450 nm": 64, "550 nm": 64, "633 nm": 68, "650 nm": 68}, "permittivity_at_633_nm": {"ε1": -11, "ε2": 13}, "interband_ε2": {"0.5 eV": 120, "0.75 eV": 31, "1 eV": 18, "1.25 eV": 16, "1.5 eV": 15, "2 eV": 13, "3 eV": 7.1, "5 eV": 4.6}, "plasmonic_quality_−ε1/ε2_at_633_nm": 0.83, "colour_CIELAB": {"L*": 84, "a*": 3, "b*": 1, "C*": 3}, "sunlight_absorbed_by_an_opaque_piece_percent": 26, "daylight_through_a_10_nm_film_percent": 31, "width_of_hyperbolic_range_eV": 0.0, "absorption_of_a_small_sphere_in_water_um2_per_um3": {"400 to 700 nm": 22, "700 to 1350 nm": 3.7}, "mean_interband_ε2_from_800_to_2500_nm": 29}, "ground_state": {"method": "r²SCAN", "program": "dft", "energy_above_hull_meV_per_atom": 17, "magnetic_order": "none"}, "notes_on_the_results": {"notes": ["The free electrons' plasma energy is 6.38 eV (6.5 across c and 6.2 along c). The mean ε₁ first rises through zero at 6.64 eV, but with an ε₂ of 2.4 that is too damped to count as a plasmon. With such a loss a zero counts only if its width is under a fifth of its energy, and this one's width is 2.79 eV. The lowest zero that is sharp, or has little loss, is the plasmon at 15.36 eV.", "The mean ε₂ of the transitions between bands is already over 1 at 0.3 eV, the lowest energy that is looked at, so no onset is given. A clear window, in which it stays under 1 just above the plasmon, is looked for only where the plasmon lies under 5 eV.", "The absorption of a small sphere of it in water has no strong, clear peak between 0.5 and 5 eV, but rises to 99 μm² per μm³ by 5 eV. The sphere's plasmon needs ε₁ near −3.5 and a small ε₂."]}, "run_times": {"this_property": ["r²SCAN single point with independent-particle optics (8 atoms, 500 k-points, 116 bands, k·p interpolation between the k-points): 1.8 min on 4 vCPUs (AMD EPYC)."]}}